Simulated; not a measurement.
{"formula": "Mn4ZnAlC2", "space_group": "P-6m2", "property": "relaxed structure and formation energy", "method": {"name": "r²SCAN", "program": "dft", "known_error": "On magnetic metals in our tests, it missed measured formation enthalpies by 0.08 eV per atom and volumes by 2% on average. Its competing phases and elements may have used any of our builds. Put on one zero, their energies agreed within 0.13 meV per atom in nine of ten, but about one magnetic run in fifty ended in another state."}, "notes": ["A learned potential took the relaxation's first steps, and DFT finished it. No distortion of lower symmetry was looked for, except any that an order of spins or orbitals brings, so the crystal may be unstable against one.", "The hull is built from a list of measured and predicted phases of these elements, in the same method. Most of those were relaxed by a learned potential and then loosely by DFT, which in a few left the potential's cell as it was.", "In our tests the cohesive energies of 22 transition metals missed by 0.4 eV per atom on average, and a compound carries its elements' errors in proportion.", "The states at the Fermi level are averaged over about 0.1 eV.", "A label such as Mn1 counts that element's sites, in the structure's order.", "Our list of phases has no other structure of this formula, so none was compared.", "r²SCAN can give a metal moments that are too large, or that the real one lacks, and can choose the wrong order."], "values": {"formation_energy_eV_per_atom": -0.143, "energy_above_hull_meV_per_atom": 11, "cohesive_energy_eV_per_atom": 4.29, "band_gap_eV": 0.0, "states_at_fermi_level_per_eV_per_atom": 0.37, "unenhanced_sommerfeld_coefficient_mJ_per_K2_per_mol_of_atoms": 0.87, "density_g_per_cm3": 6.12, "volume_Å3_per_atom": 11.4, "magnetic_order": "antiferromagnetic", "kind_of_order_is_decided_in_this_method": true, "net_moment_μB_per_formula_unit": 0.0, "dimensions_of_bonding": 3, "is_polar": false, "nearest_neighbours_Å": {"Mn–C": 1.97, "Mn–Al": 2.68, "Mn–Zn": 2.69}, "neighbours": {"Mn1": "3 C at 1.98 Å, 3 Al at 2.68 Å and 9 Mn (3 at 2.72 and 6 at 2.87 Å)", "Mn2": "3 C at 1.97 Å, 3 Zn at 2.69 Å and 9 Mn (3 at 2.72 and 6 at 2.87 Å)", "Zn": "6 Mn at 2.69 Å and 6 Zn at 2.87 Å [anticuboctahedron]", "Al": "6 Mn at 2.68 Å and 6 Al at 2.87 Å [anticuboctahedron]", "C": "6 Mn (3 at 1.97 and 3 at 1.98 Å) [CMn₆ octahedron, angles 87 to 94°]"}, "lowest_mixture_of_other_formulas": [{"formula": "Mn3ZnC", "space_group": "Pm-3m", "share_of_atoms": 0.625, "formation_energy_eV_per_atom": -0.117, "structure_is_from": "the Materials Project"}, {"formula": "MnAl", "space_group": "P4/mmm", "share_of_atoms": 0.25, "formation_energy_eV_per_atom": -0.324, "structure_is_from": "the Materials Project"}, {"formula": "C", "share_of_atoms": 0.125}], "energy_above_that_mixture_meV_per_atom": 11}, "structure": {"cell": {"a": 2.874, "c": 12.755}, "sites": [["Mn", "2g", 0, 0, 0.335], ["Mn", "2h", "1/3", "2/3", 0.166], ["Zn", "1a", 0, 0, 0], ["Al", "1d", "1/3", "2/3", 0.5], ["C", "2i", "2/3", "1/3", 0.2496]], "relaxed_in": "r²SCAN", "before_relaxation": {"source": "a calculated one, made by putting other elements into a structure from the Materials Project or the Crystallography Open Database and relaxing it with the learned potential PET-OMat", "space_group": "P-6m2", "cell": {"a": 2.859, "c": 12.576}, "sites": [["Mn", "2g", 0, 0, 0.336], ["Mn", "2h", "1/3", "2/3", 0.1678], ["Zn", "1a", 0, 0, 0], ["Al", "1d", "1/3", "2/3", 0.5], ["C", "2i", "2/3", "1/3", 0.2496]]}}, "notes_on_the_results": {"notes": ["Through its 3 C, each Mn shares edges with 3 Mn, and corners with 9 Mn (Mn–C–Mn 93 to 179°). That count leaves out Zn and Al.", "The formation energy is relative to antiferromagnetic δ-Mn (lower in r²SCAN than its usual form), hcp Zn, fcc Al and graphite."]}, "run_times": {"relaxation_and_ground_state": ["r²SCAN single point, 16 runs (8 atoms): from 7 s (128 k-points, spin-polarised) to 29 s (1,156 k-points, spin-polarised) on 4 vCPUs (AMD EPYC), summing to 4.2 min.", "r²SCAN single point, 17 runs (spin-polarised): from 9 s (16 atoms, 392 k-points, light settings) to 22 s (32 atoms, 144 k-points, light settings) on 16 vCPUs (AMD EPYC), summing to 3.7 min.", "r²SCAN relaxation, 7 runs (spin-polarised): from 12 s (8 atoms, 507 k-points, 7 steps) to 31 s (16 atoms, 216 k-points, 9 steps) on 16 vCPUs, summing to 2.0 min.", "r²SCAN single point with band energies (8 atoms, 1,156 k-points, bands at 338 k-points, spin-polarised): 20 s on 16 vCPUs (AMD EPYC).", "Together these used 1.9 vCPU-hours."]}}